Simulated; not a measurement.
{"formula": "Sr3(PO4)2", "space_group": "R-3m", "property": "point defect", "of": {"defect": "Sr vacancy", "site": ["Sr", "6c", 0, 0, 0.2066]}, "method": {"name": "HSE06 supercell at one k-point, with the atoms held where r²SCAN left them after a search in PBEsol, and corrected for its size", "program": "VASP 6.6.1, with our DFT code for the band gap and the permittivities, and pydefect 0.10.1 for the correction", "known_error": "This sort of defect wasn't checked systematically, but donors' levels deeper than 0.1 eV were 0.3 eV from measured ones on average, and anion vacancies' 0.5 eV; it binds localised holes less deeply than our study in r²SCAN, by up to 2 eV in the widest gaps."}, "notes": ["At a charge of 0 or above, the vacancy's holes can bond the anions around it in many ways. So further starting structures brought those anions together, or moved one towards the empty site. The most promising new structures, if any, were also relaxed in r²SCAN, and count where it finds them clearly lower. A still lower one isn't ruled out.", "Only the nearest neighbours are listed, so longer bonds may be left out.", "The remaining notes are on the crystal's structure and ground state.", "The gap in r²SCAN is typically 20 to 30% too narrow, by our tests."], "caution": "Some of these results are doubtful; see the notes after them.", "structure": {"cell": {"a": 5.391, "c": 19.821}, "sites": [["Sr", "3a", 0, 0, 0], ["Sr", "6c", 0, 0, 0.2066], ["P", "6c", 0, 0, 0.4067], ["O", "6c", 0, 0, 0.3294], ["O", "18h", 0.156, 0.844, 0.5668]], "relaxed_in": "r²SCAN", "starting_structure": "a measured one from the Crystallography Open Database"}, "values": {"host_band_gap_eV": 7.44, "stable_charges": [0, -1, -2], "transition_levels": [{"charges": "0/-1", "above_valence_band_eV": 0.74, "below_conduction_band_eV": 6.7}, {"charges": "-1/-2", "above_valence_band_eV": 0.88, "below_conduction_band_eV": 6.56}]}, "ground_state": {"method": "r²SCAN", "program": "our DFT code", "energy_above_hull_meV_per_atom": 0, "magnetic_order": "none"}, "notes_on_the_results": {"notes": ["Charges from +2 to −2 were calculated, in a supercell of 78 atoms whose images lie 10.6 Å apart. There, at one mean-value k-point, away from Γ, VASP relaxed 31 defect structures with PBEsol, and then, with r²SCAN, the best at each charge that the defect held. A relaxation stops, often at its first step in the second functional, once it is predicted to gain under 4 meV more in the first or 8 meV in the second, and that gain is counted. One that runs out of steps may have up to 50 meV left. The size correction (after Kumagai and Oba) uses a static permittivity of 8.3 to 19.8 by axis. Of two sites it is on the one that is lowest at a charge of −2, by 1.70 eV in PBEsol. Its other charges were started only there, and on another site its levels may differ.", "VASP then ran HSE06 on three of the defect's structures and on the perfect cell, with the atoms held. Those are the states that were stable in r²SCAN or might become so, and the hybrid hasn't tested any other charge. The valence-band top is the perfect cell's highest level, moved by r²SCAN's step from its k-point to the true top, and the gap of 7.4 eV is HSE06's by our DFT code.", "As the Fermi level rises through the gap, the defect's charge goes from 0 to −1, then −2. (0/−1) lies 0.74 eV above the valence-band top and 6.70 eV below the conduction-band bottom. (−1/−2) lies 0.88 eV above the valence-band top and 6.56 eV below the conduction-band bottom. No positive state was found to be stable in the gap.", "Counting from the valence-band top, the study from r²SCAN's energies, in the same gap, has (0/−1) not settled; (−1/−2) at 1.68 eV. That study's energy at a charge of −1 isn't plain r²SCAN's, whose self-interaction tends to spread a carrier. The trapped hole's energy is taken from its orbital, as calculated in the same structure without that carrier.", "At a charge of −2, its 10 nearest O (at first 2.44 to 2.75 Å away) move about 0.1 Å outwards. At a charge of −1, with one unpaired electron and 62% of the atoms' spin on one O, its 10 nearest O (at first 2.44 to 2.75 Å away) move about 0.1 Å outwards. At a charge of 0, one O atom nearby moves 2.1 Å towards the site, and then has 1 P at 1.51 Å, while one other O atom moves 1.9 Å, and two O have formed a bond of 1.48 Å.", "At a charge of 0, HSE06 leaves a force of 1.4 eV/Å, net of any in the perfect cell, on an atom, so that state might gain up to some tenths of an eV by relaxing. With self-interaction taken out, the study in r²SCAN traps a hole 1.68 eV from the valence-band top, at a charge of −1. Methods can differ by half an eV or more on such a carrier, even on one structure.", "The charge −1 is stable by only 0.07 eV, which is within this method's error, so it may not be stable at all. HSE06 often makes so wide a gap too narrow, by a few tenths of an eV or, in the widest, by over 2 eV, so levels may lie further from one edge or both than is given, and one just inside the true gap may be missed."]}, "run_times": {"this_property": ["Our DFT code, r²SCAN single point (13 atoms, 108 k-points): 6 s on 4 vCPUs (AMD EPYC).", "Our DFT code, HSE06 single point with band energies (13 atoms, 36 k-points, bands at 3 k-points): 30 s on 16 vCPUs (AMD EPYC).", "Our DFT code, r²SCAN single point with band energies (13 atoms, 128 k-points, bands at 4 k-points): 10 s on 4 vCPUs (AMD EPYC).", "Our DFT code, r²SCAN DFPT Γ-point phonons, permittivity and Born charges with their ground state (13 atoms, 108 k-points, further k-points of its own for the field's response): 18 s on 16 vCPUs (AMD EPYC).", "pydefect, finite-size charge corrections, 34 runs: 2 to 5 s each on 4 vCPUs, summing to 94 s.", "Its runs, timed or not, include those on the perfect crystal, and the semilocal search for the defect's structures."]}}